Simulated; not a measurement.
{"film": "amorphous Ga–Zn oxide (Ga:Zn = 1:2)", "defect": "one added O", "series": "Added O atoms in amorphous Ga–Zn oxide (Ga:Zn = 1:2), from site to site", "method": "Plane-wave PAW DFT in our DFT code, at the one k-point (¼, ¼, ¼) and at the film's own fixed lattice. r²SCAN found the structures, with the middle of a smooth cutoff at 330 eV in the searches and then at 540 eV. HSE06, DD-PBE0 and HISS are single points at those structures, at 510 eV. DD-PBE0 has 1/ε∞ = 0.302 of exact exchange, by the film's calculated ε∞, and HISS is a double range-separated hybrid. An even number of electrons was relaxed without spin, and then tested for a lower magnetic state in r²SCAN, but in the hybrids only at a peroxide's saddles with a narrow gap. \"HSE06, relaxed\" is no single point, but has each structure converged again in HSE06. At each charge DFT relaxed starting structures about the site. Where a first round of those gave a form of the wanted sort, with an even number of electrons, a learned potential proposed more. The lowest form of that sort was taken, which needn't be the lowest in the cell. Where hops were searched, it then settled, step by step, into any lower minimum that it reaches with its charge kept, either over less than 0.2 eV or, if that minimum is no hop away, by a way no higher than its lowest hop. The film wasn't annealed about it. At −2 the added O is an oxide ion like the rest, and is taken to be the one that is left over when all O are matched to the perfect film's sites by the least movement. At 0 two O are bonded, as a peroxide. The first starts lay within about 3.5 Å of the chosen O, and were followed wherever they relaxed to. The charge −1, which has one hole within 4.2 Å of the added O, was searched from their forms. A single hole counts as trapped if two atoms have at least 0.45 of its spin in r²SCAN, by Hirshfeld's moments. r²SCAN tends to spread a hole, and to distort the film too little about it. It may find none where a hybrid would, and the hybrids' single points may bind one too weakly. That, or a missed form, would make the correlation energy U too low. So a hole was also relaxed in HSE06 directly, with the metals pushed back from one O near the defect, and the spin set there. It began from r²SCAN's lowest minimum, or from the form with no hole, and r²SCAN's starts may include its result. In \"HSE06, relaxed\", levels and comparisons between sites take the lower of the two forms, unless that hole went over 4.2 Å away. Where it's over 0.1 eV the lower, those comparisons leave out the other methods' values that involve this charge, as a film's means always do. They leave out those values in every method where HSE06's hole didn't stay at the defect, and r²SCAN's lies over 0.2 eV above one that spread or went elsewhere. A formation energy has the Fermi level at the same method's conduction edge, counts O from ½O₂ at rest, and has Kumagai and Oba's correction for a charge's images. A level (q/q′) is the Fermi level at which those charges' lowest forms tie. Unless they say otherwise, levels are counted from the same method's conduction edge in the perfect cell, with its atoms at rest, so a positive one is in the band. The valence edge is that cell's highest filled level, and a level under it means that the holes would rather be in the band. Two charges' forms may lie at different places, and what is calculated from both then includes the energy of that move. The edges are from a 2×2×2 mesh through Γ. Electrons that spread over more than a quarter of the atoms are the band's, and give no value. Atoms' charges and spins, lengths and harmonic wavenumbers are r²SCAN's, the last with all but the defect's own atoms held. A free energy adds the ideal gases, those atoms' modes and an O₂'s spin states, less the chosen O's three modes for each O of the film that those atoms include or replace, and no other change in the film's vibrations or edges. To see whether the glass itself had relaxed, each of r²SCAN's forms was undone and relaxed, which can miss a gain. A form one hop away wasn't, and may include one. It's the end of a hop that was recorded, and others may end lower. In, Ga and Zn count as bonded to O, F or N within 2.65, 2.35 and 2.5 Å, and to Cl within 0.35 more. Two anions are bonded within 2.1 Å, or 2.3 with Cl. A metal's count of O leaves out an added O₂. Its bond to O is broken or made if it passes that length by 0.15 Å on both sides. Coordinates are in Å from the middle of the defect's anions, or from the O that has most of a lone hole, as are a form's distances to the chosen site and to other forms. The film's change leaves out any atom that is added or taken out, with its bonds.", "film's_making": "The film is modelled by 7 cubic, periodic and stoichiometric cells of 156 atoms, with no surface and no hydrogen of their own. A learned potential cooled each from a melt, at 30 K/ps from 1,900 to 700 K, at no pressure. Most compositions were cooled more slowly, but those like this one then tend to crystallise. 1 more of this film's cells was dropped for beginning to crystallise. r²SCAN relaxed the cells to zero pressure, though a cube keeps a shear stress of about 1 GPa, and aged them: it put a vacancy (neutral, and +2) or a proton at each O, or a hydride beside each metal atom, relaxed, undid that and relaxed again, and kept any form that was over 0.04 eV lower with no O–O or metal–metal bond. A wider search can still find lower ones. A sputtered or ALD film isn't made so, and its structure may differ.", "known_errors": "At 30 sites of ten such defects in three compositions, r²SCAN's search was repeated with up to twice the starts and other random shakes. Of their 55 forms, 51 kept their energy within 0.05 eV. The other four differed by 0.3 to 0.5 eV (20 to 35% of r²SCAN's mean gap), two each way, so a search can miss a lower form. In cells four times as large, relaxed again in r²SCAN at the lower cutoff and with no new search, 55 formation energies moved by 0.13 eV, and 39 levels by 0.12 (root mean squares; both about 9% of that gap). Those of charged added O, of two holes and of two trapped electrons moved by up to 0.5. At the same structures, 16 r²SCAN levels differed in VASP by 0.04 eV, and 47 formation energies by 0.08 (root mean squares; 3 and 6% of that gap). From each method's conduction edge, 27 two-electron levels of added O, and of N, F or Cl in an O's place, lay on average 0.60 eV higher in r²SCAN than in the RPA with G₀W₀'s edge, and 0.42 higher in HSE06 (20 and 14% of G₀W₀'s gap). DD-PBE0's and HISS's differed from the RPA's by 2 and 4% of it (root mean squares).", "lab_check": "No energy or level of this defect in an amorphous film was compared with a measurement, so those and their trends with composition are unchecked. We found no sound measured energy of a peroxide of In, Ga or Zn. In crystals, the enthalpies of making Li₂O₂, SrO₂ and BaO₂ from their metals' oxides and O₂ were compared with measured ones, at 298 K and with r²SCAN's harmonic modes. HSE06's were too high by 0.29 eV for each added O (a root mean square; 49% of their size), which misses our bar of 0.2 eV, DD-PBE0's by 49%, HISS's by 41% and r²SCAN's by 27%. HSE06's changes between metals were off by 17% of the measured changes, within our bar of 50%. HSE06's gap of amorphous InGaZnO₄ is 21% under measured ones, and DD-PBE0's and HISS's are 8 to 9% over.", "cell": {"atoms": "Ga24 Zn48 O84", "side_Å": 12.67, "film's_density_g/cm³": 5.14}, "site": "cell 5, site 113, an O that was chosen at random, apart from its cell's others, though its defect then led to a lower form of the cell", "cell's_gap_eV": {"r²SCAN": 1.34, "HSE06": 2.53, "DD-PBE0": 3.73, "HISS": 3.4, "HSE06, relaxed": 2.6}, "calculated_static_permittivity_in_the_correction": 10.6, "charges": [{"charge": "0", "starting_structures": "42", "it_is": "a peroxide ion", "bonds": ["O–O at 1.487 Å"], "its_anions": [{"atom": "O", "its_metals_(and_how_many_O_each_has)": "Ga at 1.92 Å (4 O), Zn at 2.00 Å (4 O)", "Bader_charge_e": -0.73}, {"atom": "O", "its_metals_(and_how_many_O_each_has)": "Zn at 1.97 Å (4 O), Zn at 1.97 Å (4 O)", "Bader_charge_e": -0.69}], "from_the_chosen_site_Å": 3.17, "film's_change": {"furthest_move": "Zn by 1.50 Å", "move_over_0.5_Å": "2 Zn and 1 O", "bonds_broken": "1 Ga–O and 4 Zn–O", "bonds_made": "1 Ga–O and 3 Zn–O"}, "atoms_within_3.5_Å_xyz": "O 0.52 -0.42 0.33; O -0.52 0.42 -0.33; Ga 0.67 0.46 2.02; Zn -1.93 -0.89 -0.75; Zn 0.00 1.39 -1.96; Zn 0.90 -2.23 -0.43; O -0.95 1.30 2.33; O -0.88 -2.49 -1.06; O 2.14 1.43 1.62; O -2.91 -0.64 1.00; O 0.47 0.05 -3.20; Zn -1.03 2.90 1.25; Zn 1.96 2.81 0.24; O 1.06 2.89 -1.53", "its_own_atoms'_wavenumbers_cm⁻¹": [869, 575, 474, 355, 222, 183], "to_add_for_a_free_energy_eV": {"against": "0.2 bar of O₂"}}, {"charge": "−1", "starting_structures": "9, of which 8 spread the hole over many atoms", "its_anions": [{"atom": "O", "its_metals_(and_how_many_O_each_has)": "Zn at 1.93 Å (4 O), Zn at 1.98 Å (4 O), Zn at 1.99 Å (4 O)", "Bader_charge_e": -0.91, "spin": 0.61}], "atoms_with_at_least_0.1_of_the_hole's_spin": [{"atom": "O", "its_metals_(and_how_many_O_each_has)": "Zn at 1.93 Å (4 O), Zn at 1.98 Å (4 O), Zn at 1.99 Å (4 O)", "Bader_charge_e": -0.91, "spin": 0.61, "is_the_defect's_own_atom": true}, {"atom": "O", "its_metals_(and_how_many_O_each_has)": "Ga at 1.85 Å (4 O), Zn at 1.93 Å (4 O), Zn at 1.98 Å (4 O)", "Bader_charge_e": -1.19, "spin": 0.23, "from_the_first_Å": 2.54, "is_the_defect's_own_atom": false}], "from_the_chosen_site_Å": 4.16, "film's_change": {"furthest_move": "Zn by 1.15 Å", "move_over_0.5_Å": "3 Zn and 2 O", "bonds_broken": "1 Ga–O and 2 Zn–O"}, "atoms_within_3.5_Å_xyz": "O 0.00 0.00 0.00; Zn 1.06 0.31 -1.58; Zn -0.29 -1.95 0.19; Zn 0.05 1.49 1.32; O 1.53 -1.79 0.95; O 0.15 0.17 2.81; O -1.75 -0.89 -2.05; O -1.73 -1.79 1.51; O -0.32 1.48 -2.57; O 2.25 1.67 -1.07; Ga 1.76 -0.74 2.45; O -1.64 2.46 1.33; O 1.41 -1.18 -2.68; Ga -2.05 0.89 -2.48; Ga -1.35 -0.85 3.06; O 1.59 2.68 1.51", "of_which_the_images'_correction_in_r²SCAN_eV": 0.14, "the_hole_as_it_relaxed_in_HSE06_directly,_with_that_method's_lengths_and_spins": {"its_anions": [{"atom": "O", "its_metals_(and_how_many_O_each_has)": "Ga at 1.82 Å (4 O), Zn at 1.95 Å (4 O), Zn at 1.96 Å (4 O)", "spin": 0.09}], "atoms_with_at_least_0.1_of_the_hole's_spin": [{"atom": "O", "its_metals_(and_how_many_O_each_has)": "Zn at 1.94 Å (4 O), Zn at 1.94 Å (4 O), Zn at 2.06 Å (4 O)", "spin": 0.78, "is_the_defect's_own_atom": false}], "from_the_chosen_site_Å": 4.97, "from_the_other_charges'_forms_Å": {"0": 2.3, "−2": 0.5}, "film's_change": {"furthest_move": "Ga by 1.21 Å", "move_over_0.5_Å": "2 Ga, 4 Zn and 6 O", "bonds_broken": "3 Ga–O and 4 Zn–O", "bonds_made": "1 Ga–O and 3 Zn–O"}}}, {"charge": "−2", "starting_structures": "48", "it_is": "an oxide ion", "its_anions": [{"atom": "O", "its_metals_(and_how_many_O_each_has)": "Ga at 1.81 Å (4 O), Zn at 1.96 Å (4 O), Zn at 2.06 Å (4 O), Zn at 2.34 Å (5 O)", "Bader_charge_e": -1.31}], "from_the_chosen_site_Å": 4.66, "film's_change": {"furthest_move": "Zn by 1.37 Å", "move_over_0.5_Å": "3 Zn, 2 Ga and 4 O", "bonds_broken": "3 Ga–O and 4 Zn–O", "bonds_made": "1 Ga–O and 3 Zn–O"}, "atoms_within_3.5_Å_xyz": "O 0.00 0.00 0.00; Ga -1.18 0.24 -1.36; Zn 0.38 1.19 1.51; Zn 1.75 -0.68 -0.85; Zn -0.23 -2.33 0.06; O -1.38 -1.61 -1.66; O 1.73 -2.05 0.66; O 0.39 -0.33 2.79; O -0.27 0.95 -2.80; O 2.67 0.92 -0.93; O -1.52 -2.29 1.52; O -2.80 0.99 -1.15; Ga 1.97 -1.26 2.35; O -1.12 2.35 2.07; O 2.00 2.27 1.60; O 0.28 3.36 -0.71; O 1.68 -1.69 -2.50", "its_own_atoms'_wavenumbers_cm⁻¹": [677, 411, 287], "highest_filled_Kohn–Sham_level,_where_it's_over_the_valence_edge_and_lies_at_the_defect,_from_the_conduction_edge_eV": {"HSE06": -2.2, "DD-PBE0": -3.42, "HISS": -3.08, "HSE06, relaxed": -2.21}, "of_which_the_images'_correction_in_r²SCAN_eV": 0.47, "to_add_for_a_free_energy_eV": {"against": "0.2 bar of O₂"}}], "between_the_charges'_forms_in_r²SCAN_Å": {"0 and −1": 1.6, "0 and −2": 2.1, "−1 and −2": 0.5}, "notes": ["Adding this defect and undoing it lowered the cell by 0.40 eV in r²SCAN, so the search began again from the lower cell, in which the chosen O may have moved, and all values are counted from that.", "At charge 0, the film doesn't go back once the defect is undone, but in r²SCAN stays 0.15 eV over where it began.", "At charge −1, r²SCAN's search also reached a form that is 0.83 eV lower, but isn't counted, as it spreads its hole over many atoms.", "In r²SCAN the level (0/−2) is under the valence edge, so that charge's holes would rather be in the band.", "HSE06's relaxation of the perfect film moved an atom by 0.6 Å, so its formation energies may include a change of the film's own."], "note_on_the_runs": "A run of rough relaxations has up to four, with the time of all and the steps of the longest.", "run_times": ["rough r²SCAN relaxations of a search, in our DFT code, 139 runs (156 to 157 atoms): 52 to 3,136 s each on 4 vCPUs (AMD EPYC, AMD EPYC 9755, Intel Xeon).", "relaxations with a learned potential, and not DFT, 8 runs (157 atoms): 3 to 7 s each on one shared H100.", "r²SCAN relaxation and single point, in our DFT code, 13 runs (156 to 157 atoms): 117 to 411 s each on 8 vCPUs (AMD EPYC, AMD EPYC 9755, Intel Xeon).", "single points in HSE06, DD-PBE0, HISS, with the search for lower states, in our DFT code, 7 runs (156 to 157 atoms): 36 to 101 s each on one H100.", "HSE06 relaxation and single point, in our DFT code, 10 runs (156 to 157 atoms): 20 to 83 s each on one H100.", "r²SCAN force constants by finite differences, in our DFT code, 6 runs (156 to 157 atoms): 205 to 371 s each on 8 vCPUs (AMD EPYC, AMD EPYC 9755, Intel Xeon).", "the molecule O₂ in each method, in our DFT code (2 atoms): 43 s on one H200.", "single points in r²SCAN, HSE06, DD-PBE0, HISS, with the search for lower states, in our DFT code (156 atoms): 108 s on one H100.", "single points in HSE06, with the search for lower states, in our DFT code (156 atoms): 34 s on one H100."]}